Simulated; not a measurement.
{"fragment": "Al(CH3)2I", "formula": "AlC2H6I", "face": "Al₃Ta(110)", "about": "Part of a network of reactions for the thermal atomic layer deposition of Al3Ta on itself. The slab was cut from the crystal at rev-vdW-DF2's lattice (a = 3.846, c = 8.550 Å), and is 8.1 Å thick, with its lowest 57% of atoms held and Al outermost. In rev-vdW-DF2 it had the lowest surface energy of 23 endings of 9 low-index faces that aren't polar, each in its smallest cell, at chemical potentials midway between those of the film's equilibria with its two neighbouring solids. In rev-vdW-DF2's tests of this slab with Cl, CO and an adatom, a finer k-mesh than the energies' moved an energy of adsorption by up to 0.01 eV (0.7%), a wider cell (where the site was the same) by 0.01 eV (0.6%), and more held layers by 0.04 eV (2.3%), where the percentages are of those energies' mean size.", "method": "Plane-wave PAW DFT. rev-vdW-DF2 made the structures and vibrations, from starts that learned potentials proposed, and r²SCAN+rVV10, optB88-vdW and RPBE are single points on those structures. optB88-vdW is close kin to rev-vdW-DF2, so their agreement shows little, and RPBE has no dispersion, so it binds large fragments too weakly. A star marks what is adsorbed. Each fragment is alone in its cell on a clean face, where a film that grows is crowded and rough. Energies are electronic, with no zero-point energy unless they say so. The slab is Al66Ta18, with its lowest 48 atoms held, in a cell of 1.40 nm² by 25 Å, with a dipole correction. Its k-mesh is 2×2 shifted for structures and 3×3 for energies, which are extrapolated from a Gaussian smearing of 0.2 eV. Each energy had a search for lower electronic states. rev-vdW-DF2's also tested for a magnet, and the other methods have spin only where it found one. Free molecules and solids were relaxed in rev-vdW-DF2 too, in cells and meshes of their own, and each method has one cutoff for them and the slab. Atoms count as bonded within 1.22 times the sum of their covalent radii plus 0.1 Å, and hollows of different stacking aren't told apart. Wavenumbers are with the slab held still, so by the reduced mass the stretch of a bond to one of its atoms is too low, by up to about half where that atom is much the lighter.", "search": "The learned potential PET-MAD relaxed 112 starts, which were made by docking it at random sites. It then tried 64 changes to the lowest. Another learned potential relaxed 144 more starts. DFT relaxed 5 of the proposed structures.", "known_errors": ["Against 9 binding energies of H, O and small molecules on Ru, Rh and Ir, derived from measurements, the mean absolute error was 0.33 eV (29% of the mean size) in rev-vdW-DF2, 0.49 (43%) in r²SCAN+rVV10, 0.33 (29%) in optB88-vdW and 0.29 (25%) in RPBE. In rev-vdW-DF2, all of them were too strong. RPBE's error is mostly that of NH₃ and two alkanes, which it binds too weakly or not at all. In rev-vdW-DF2, 7 differences between them of over 0.2 eV (0.61 on average) were 25% off, and 100% had the right sign. So rev-vdW-DF2 missed our pass mark (0.2 eV and 25%, with differences under 50% off and 85% right in sign). Trends between faces are barely tested. No measured case had a halogen, a precursor or a large ligand, or was on Mo or a compound.", "In all 26 whole reactions that were checked against tabulated enthalpies (of metal halides, carbonyls and RuO₄), all four methods put the way from the gaseous precursor to the film too far uphill, by a mean 1.6 to 1.9 eV a molecule (47% to 57% of the mean size). Their spread doesn't show this error, and how it's shared among the steps is unknown.", "A random 75 early fragments were searched again, about three times as hard and from another seed. In rev-vdW-DF2 that found a state over 0.1 eV lower (3% of a mean formation energy) in 6 of them, by at most 0.8 eV. The larger ones among them had had about 50 to 65 starts on PET-MAD, where later ones have 112."], "first_starts_that_became_something_else_on_PET-MAD": {"Al(CH3)2* + I*": 1}, "adsorption_energy_eV": {"reaction": "Al(CH3)2I(g) → Al(CH3)2I*", "rev-vdW-DF2": -1.62, "r²SCAN+rVV10": -1.78, "optB88-vdW": -1.58, "RPBE": -0.67, "range": "1.11 eV, 79% of their mean size (0.20 eV without RPBE)", "signs": "agree"}, "formation_energy_eV": {"reaction": "Al(solid) + 2 CH4(g) + HI(g) → Al(CH3)2I* + 1.5 H2(g)", "rev-vdW-DF2": -1.35, "r²SCAN+rVV10": -1.45, "optB88-vdW": -1.51, "RPBE": -0.32, "range": "1.19 eV, 103% of their mean size (0.16 eV without RPBE)", "signs": "agree"}, "desorption": {"about": "Whole, by detailed balance with an ideal gas, assuming that every collision sticks with no barrier, on 15 sites a nm². It may react sooner. The adsorbate's atoms vibrate harmonically on a rigid slab, with imaginary modes and those under 50 cm⁻¹ raised to that, which understates the entropy of what is loosely bound.", "°C": [200, 300, 400], "rev-vdW-DF2_zero_point_change_on_adsorbing_eV": 0.01, "free_energy_of_adsorption_at_10_Pa_eV": {"rev-vdW-DF2": [-0.2, 0.08, 0.36], "r²SCAN+rVV10": [-0.37, -0.08, 0.2], "optB88-vdW": [-0.17, 0.12, 0.4], "RPBE": [0.75, 1.04, 1.32]}, "log10_rate_constant_per_s": {"rev-vdW-DF2": [1.6, 4.5, 6.4], "r²SCAN+rVV10": [-0.1, 3.0, 5.2], "optB88-vdW": [2.0, 4.8, 6.7], "RPBE": [11.8, 12.8, 13.6], "range": [11.9, 9.8, 8.4], "range_without_RPBE": [2.1, 1.8, 1.5]}}, "in_rev-vdW-DF2": {"bonded": "Al to 3 Al and 1 Ta; C to 1 Al; I to 1 Al", "bonds_to_the_slab_Å": {"Al1–Al(s)": [2.69, 2.9, 3.12], "Al1–Ta(s)": [2.78], "C2–Al(s)": [2.14], "I10–Al(s)": [2.79]}, "own_bonds_Å": {"Al1–C2": 2.32, "Al1–C6": 1.99, "Al1–I10": 2.8}, "bader_charge_e": -0.84, "bader_charges_e": {"Al1": 1.45, "C2": -0.87, "C6": -0.7, "I10": -0.73}, "work_function_eV": {"clean": 4.01, "with_it": 4.12}, "d_band_centre_of_the_bonded_atoms_when_clean_eV": 0.47, "largest_move_of_a_slab_atom_Å": 0.19, "wavenumbers_cm-1": "21 44 87 93 106 135 146 153 166 178 241 252 377 550 581 623 633 664 1174 1201 1378 1387 1394 1396 2902 2906 2952 2975 2993 3004", "poses_and_their_eV_above_it_on_the_structures_mesh": [["Al to 3 Al and 1 Ta; C to 1 Al; I to 1 Al", 0.0], ["Al to 3 Al and 1 Ta; C to 1 Al; I to 1 Al", 0.06], ["Al to 4 Al and 1 Ta; I to 2 Al", 0.07]], "structure_Å": "Al1 0.00 0.00 1.54; C2 1.38 1.69 2.32; H3 2.40 1.35 2.58; H4 0.73 1.39 3.16; H5 1.36 2.79 2.40; C6 -1.50 0.19 2.83; H7 -1.86 1.23 2.89; H8 -1.20 -0.11 3.84; H9 -2.37 -0.43 2.54; I10 1.48 -1.98 2.84; Ta(s) -0.07 -0.26 -1.23; Al(s) -1.46 1.90 -0.09; Al(s) 1.33 -2.41 0.09; Al(s) 1.34 1.90 0.19"}, "doubts": ["Some of these results are doubtful; see the notes after them."], "notes_on_the_results": {"doubts": ["In DFT 1 of its 5 starts didn't stay whole, and the lowest of those became Al(CH3)I* + CH3*, so this minimum may be a high and short-lived one, whose energy is no guide to how strongly the face binds it."]}, "run_times": ["a search for a fragment's poses with the learned potential PET-MAD (94 atoms): 569 s on 16 vCPUs (AMD EPYC).", "relaxations with a learned potential, and not DFT (94 atoms): 18 s on one shared H100.", "rev-vdW-DF2 relaxation of a slab, 6 runs (84 to 94 atoms): 35 to 251 s each on 16 vCPUs (AMD EPYC, Intel Xeon).", "rev-vdW-DF2 single point on a slab, with a search for lower electronic states, 3 runs (84 to 94 atoms): 18 to 240 s each on 16 vCPUs (AMD EPYC).", "r²SCAN+rVV10 single point on a slab, with a search for lower electronic states, 2 runs (84 to 94 atoms): 126 to 131 s each on 16 vCPUs (AMD EPYC).", "optB88-vdW single point on a slab, with a search for lower electronic states, 2 runs (84 to 94 atoms): 29 to 216 s each on 16 vCPUs (AMD EPYC, Intel Xeon).", "RPBE single point on a slab, with a search for lower electronic states, 2 runs (84 to 94 atoms): 28 to 328 s each on 16 vCPUs (AMD EPYC, Intel Xeon).", "rev-vdW-DF2 force constants of an adsorbate by finite differences in the DFT code, 2 runs (94 atoms): 412 to 1,551 s each on 16 vCPUs (AMD EPYC, Intel Xeon)."]}